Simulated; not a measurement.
{"material": "A free film of polar orthorhombic (Pca2₁) HfO2 with (010) faces, 6 layers of cations thick, in a 2×1 cell, at its crystal's own lattice, bare, doped with 1 × (2 Gd for Hf and 1 O vacancy) in the cell", "series": ["A free film of HfO2, 6 layers of cations thick, with 4 in each, at its crystal's own lattice, doped with 1 × (2 Gd for Hf and 1 O vacancy) in the cell. What changes is the phase and its face.", "A free film of polar orthorhombic (Pca2₁) HfO2 with (010) faces, 6 layers of cations thick, in a 2×1 cell, at its crystal's own lattice, bare, doped with 1 × (a dopant's neutral group) in the cell. What changes is the dopant.", "A free film of a compound in the phase polar orthorhombic (Pca2₁) with (010) faces, 6 layers of cations thick, in a 2×1 cell, at its crystal's own lattice, bare, doped with 1 × (2 Gd for the host's cation and 1 O vacancy) in the cell. What changes is the compound."], "method": "Plane-wave PAW DFT in VASP 6.6.1, with static nuclei and a 600 eV cutoff, on a neutral periodic film of Hf22Gd2O47 with 14 Å of vacuum and a dipole correction. It was cut from the crystal's r²SCAN+rVV10 structure (indexed on a cell of 5.225, 5.015 and 5.038 Å at 90.0°, 90.0° and 90.0°), with a face of 10.076 × 5.225 Å at 90.0°. The 4f shell of Gd is held in the core. Energies are on a 1×2 k-mesh that is shifted off Γ. Levels are on a 1×2 one with Γ, which can miss a band's edge, and so are HSE06's energies, as differences from r²SCAN+rVV10's. One-shot HSE06 is HSE06's energy and levels on r²SCAN+rVV10's orbitals, without self-consistency. There is no vibrational energy, substrate or electrode. The cell has 24 cation sites, 4 in each layer, so the dopants aren't dilute. At each depth the learned potential PET-MAD, with an electrostatic term of ours, searched their sites and surroundings, from the undoped film's r²SCAN+rVV10 structure. The dopants stay in the named layers of cations, or for an anion beside them, and anything that only balances their charge may lie about a layer further. The middle is only 2 layers under a face's, so it isn't the bulk. It is both central layers, which dopants may share, so the sign of the vacuum's step there can depend on which the search took. r²SCAN+rVV10 relaxed the lowest few, with every atom free and steps from PET-MAD, and the other functionals' values are single points on the lowest that keeps the phase, or failing that the lowest. For the solution energy the undoped film takes up 2 cations of bixbyite Gd2O3 and gives off 2 cations of monoclinic HfO2. By our own mark, a doped film keeps its phase if the bonds of the half of its cations that lie furthest from the dopants are, as vectors, within 0.16 Å of the undoped film's on average.", "known_errors": ["r²SCAN+rVV10's segregation energies, against 4 estimated from annealed surfaces (Y in ZrO2 and Al2O3, Ca in MgO and Mg in Al2O3): 143% off on average (our mark is 50%), and 3 are too large in size; 4 of 4 have the right sign. This missed our marks. Their trends across dopants, and the solution energies, are unchecked.", "The crystals' ionisation energies in HSE06, one-shot or self-consistent, against 9 from photoemission on oxides and GaN: 7% off on average (our mark is 10%), and 3 are too large in size; the changes between them are 71% off (mark 50%), and 24 of 27 go the right way. This missed our marks.", "A search with twice the effort, from another seed, found a lower form, by over 0.05 eV a cell, in 3 of 35 of the dopants' depths that keep their phase. The largest gain was 1.05 eV a cell, or 70% of their mean solution energy.", "In PBEsol, Quantum ESPRESSO's energies for each area differ from VASP's by 1.1% on average, in 82 of our bare films.", "On average over the 348 of our bare HfO2 films that had both, one-shot HSE06 differs from self-consistent HSE06 by 0.3% in the energy for each area, +0.05 eV (+0.6%) in the ionisation energy and +0.13 eV (+2.5%) in the gap.", "Another code, our DFT code, with its own PAW files, puts the polar, antipolar and tetragonal crystals' r²SCAN+rVV10 energies over the monoclinic's within 2.1 meV per cation of VASP's, and within 3.5%.", "A dopant's own empty level may be further off. One-shot gaps are wider than self-consistent ones by 10% in TiO2, 32% in CeO2, and within 5% of them in our other compounds that had both.", "A doped film often has several nearly tied forms, and which is lowest can change the vacuum's step by 1 eV, or as much as its whole size."], "doubts": ["Some of these results are doubtful; see the notes after them."], "thickness_at_the_crystal's_density_nm": 1.5, "segregation_energy_eV_per_Gd": {"about": "The film's energy with the dopants there, over that with them in its middle.", "in the top layer": {"r²SCAN+rVV10": -0.098, "r²SCAN": 0.003, "PBEsol": 0.039, "LDA": -0.082, "one-shot HSE06": 0.081, "methods_agree_on_the_sign": "no"}, "in the second layer": {"r²SCAN+rVV10": -0.146, "r²SCAN": -0.173, "PBEsol": -0.12, "LDA": -0.061, "one-shot HSE06": -0.191, "methods_agree_on_the_sign": "yes"}}, "about_the_edges": "Against the vacuum beside each face. The film's own edges are its last filled and first empty levels, wherever in the film they lie.", "the_undoped_film's_own_edges_eV": {"r²SCAN+rVV10": {"top": {"ionisation_energy": 8.13, "electron_affinity": 3.77}, "bottom": {"ionisation_energy": 8.1, "electron_affinity": 3.74}, "gap": 4.36}, "one-shot HSE06": {"top": {"ionisation_energy": 8.9, "electron_affinity": 3.35}, "bottom": {"ionisation_energy": 8.87, "electron_affinity": 3.31}, "gap": 5.56}}, "about_the_sites": "Coordinations are Hoppe's effective ones, with their weighted bond lengths, and charges are Bader's. A vacancy's place is the undoped film's O site that is left over when the others are paired with the doped film's anions. Those often move so that two or more sites share the vacancy, and another of them, a few Å away, could then as well have been given.", "with_the_dopants": {"in the top layer": {"search": "PET-MAD relaxed 1050 starts, of which 0 left the phase, and r²SCAN+rVV10 relaxed 5. Of PET-MAD's starts, 6 came from the forms that like dopants or hosts take. The others ended +0.00, +0.01, +0.03 and +0.12 eV from this one.", "r²SCAN+rVV10_change_in_the_bonds_far_from_them_A": 0.01, "that_change_in_each_layer_from_the_top_A": [0.69, 0.26, 0.1, 0.02, 0.01, 0.0], "solution_energy_eV_per_Gd": {"r²SCAN+rVV10": -0.289, "r²SCAN": -0.181, "PBEsol": -0.189, "LDA": -0.363, "one-shot HSE06": -0.099, "methods_agree_on_the_sign": "yes"}, "change_from_the_undoped_film_in_the_top's_vacuum_over_the_bottom's_eV": {"r²SCAN+rVV10": -1.89, "r²SCAN": -1.9, "PBEsol": -1.74, "LDA": -1.74}, "the_film's_own_edges_eV": {"r²SCAN+rVV10": {"top": {"ionisation_energy": 6.25, "electron_affinity": 2.55}, "bottom": {"ionisation_energy": 8.12, "electron_affinity": 4.42}, "gap": 3.7}, "one-shot HSE06": {"top": {"ionisation_energy": 7.02, "electron_affinity": 2.34}, "bottom": {"ionisation_energy": 8.89, "electron_affinity": 4.21}, "gap": 4.68}}, "r²SCAN+rVV10_sites": [{"what": "Gd", "depth_under_the_top_layer_A": -0.08, "coordination": 5.0, "bond_A": 2.226, "bader_charge_e": 2.06}, {"what": "Gd", "depth_under_the_top_layer_A": -0.11, "distances_to_those_before_A": [3.55], "coordination": 5.0, "bond_A": 2.229, "bader_charge_e": 2.06}, {"what": "O vacancy", "depth_under_the_top_layer_A": -1.26, "distances_to_those_before_A": [2.65, 2.05]}]}, "in the second layer": {"search": "PET-MAD relaxed 857 starts, of which 20 left the phase, and r²SCAN+rVV10 relaxed 4. Of PET-MAD's starts, 9 came from the forms that like dopants or hosts take. The others ended +0.86, +0.89 and +0.91 eV from this one.", "r²SCAN+rVV10_change_in_the_bonds_far_from_them_A": 0.08, "that_change_in_each_layer_from_the_top_A": [1.03, 0.86, 0.36, 0.12, 0.07, 0.04], "solution_energy_eV_per_Gd": {"r²SCAN+rVV10": -0.337, "r²SCAN": -0.357, "PBEsol": -0.348, "LDA": -0.342, "one-shot HSE06": -0.371, "methods_agree_on_the_sign": "yes"}, "change_from_the_undoped_film_in_the_top's_vacuum_over_the_bottom's_eV": {"r²SCAN+rVV10": -0.47, "r²SCAN": -0.47, "PBEsol": -0.41, "LDA": -0.41}, "the_film's_own_edges_eV": {"r²SCAN+rVV10": {"top": {"ionisation_energy": 7.71, "electron_affinity": 3.37}, "bottom": {"ionisation_energy": 8.15, "electron_affinity": 3.81}, "gap": 4.34}, "one-shot HSE06": {"top": {"ionisation_energy": 8.48, "electron_affinity": 2.89}, "bottom": {"ionisation_energy": 8.92, "electron_affinity": 3.33}, "gap": 5.59}}, "r²SCAN+rVV10_sites": [{"what": "Gd", "depth_under_the_top_layer_A": 2.45, "coordination": 7.2, "bond_A": 2.373, "bader_charge_e": 2.19}, {"what": "Gd", "depth_under_the_top_layer_A": 2.62, "distances_to_those_before_A": [4.8], "coordination": 6.4, "bond_A": 2.34, "bader_charge_e": 2.14}, {"what": "O vacancy", "depth_under_the_top_layer_A": 1.84, "distances_to_those_before_A": [4.09, 2.14]}]}, "in the middle": {"search": "PET-MAD relaxed 1056 starts, of which 203 left the phase, and r²SCAN+rVV10 relaxed 4. Of PET-MAD's starts, 12 came from the forms that like dopants or hosts take. The others ended -0.52 (out of the phase), -0.29 (out of the phase) and -0.29 (out of the phase) eV from this one.", "r²SCAN+rVV10_change_in_the_bonds_far_from_them_A": 0.16, "that_change_in_each_layer_from_the_top_A": [0.33, 0.84, 0.61, 0.13, 0.08, 0.04], "solution_energy_eV_per_Gd": {"r²SCAN+rVV10": -0.191, "r²SCAN": -0.184, "PBEsol": -0.228, "LDA": -0.281, "one-shot HSE06": -0.179, "methods_agree_on_the_sign": "yes"}, "change_from_the_undoped_film_in_the_top's_vacuum_over_the_bottom's_eV": {"r²SCAN+rVV10": -0.16, "r²SCAN": -0.16, "PBEsol": -0.12, "LDA": -0.12}, "the_film's_own_edges_eV": {"r²SCAN+rVV10": {"top": {"ionisation_energy": 8.03, "electron_affinity": 4.29}, "bottom": {"ionisation_energy": 8.16, "electron_affinity": 4.43}, "gap": 3.74}, "one-shot HSE06": {"top": {"ionisation_energy": 8.8, "electron_affinity": 3.85}, "bottom": {"ionisation_energy": 8.94, "electron_affinity": 3.98}, "gap": 4.95}}, "r²SCAN+rVV10_sites": [{"what": "Gd", "depth_under_the_top_layer_A": 4.98, "coordination": 7.5, "bond_A": 2.345, "bader_charge_e": 2.13}, {"what": "Gd", "depth_under_the_top_layer_A": 4.98, "distances_to_those_before_A": [4.81], "coordination": 7.1, "bond_A": 2.316, "bader_charge_e": 2.12}, {"what": "O vacancy", "depth_under_the_top_layer_A": 3.56, "distances_to_those_before_A": [4.68, 1.83]}]}}, "r²SCAN+rVV10_structure_with_the_dopants_in_the_second_layer": {"cell_A": [[10.076, 0.0, 0.0], [0.0, 5.225, 0.0], [0.0, 0.0, 29.2]], "fractional_positions": {"O": "0.0891 0.6585 0.7595; 0.2891 0.1411 0.7589; 0.7610 0.6070 0.7574; 0.4268 0.6194 0.7465; 0.5783 0.1374 0.7119; 0.0583 0.3162 0.6959; 0.2627 0.7487 0.6765; 0.7695 0.4214 0.6725; 0.3298 0.2600 0.6693; 0.9410 0.8131 0.6689; 0.5314 0.7166 0.6666; 0.0421 0.3736 0.5974; 0.5348 0.3574 0.5943; 0.7970 0.2381 0.5869; 0.2455 0.7911 0.5852; 0.7426 0.7523 0.5819; 0.4912 0.8377 0.5796; 0.2777 0.3116 0.5791; 0.9940 0.8312 0.5776; 0.9897 0.2681 0.5057; 0.4865 0.2767 0.5040; 0.7337 0.3157 0.5022; 0.2415 0.8255 0.4964; 0.2334 0.3286 0.4961; 0.7373 0.8030 0.4934; 0.4918 0.7856 0.4924; 0.9924 0.7691 0.4902; 0.5446 0.4127 0.4246; 0.7975 0.1589 0.4238; 0.0274 0.3923 0.4217; 0.2718 0.2394 0.4139; 0.2944 0.7322 0.4068; 0.7841 0.6764 0.4000; 0.0436 0.9050 0.3986; 0.5372 0.9153 0.3973; 0.7334 0.2788 0.3381; 0.4862 0.3069 0.3369; 0.9893 0.6540 0.3285; 0.2274 0.8096 0.3261; 0.2325 0.3087 0.3253; 0.7365 0.7831 0.3141; 0.4813 0.7840 0.3131; 0.9670 0.1503 0.3041; 0.4494 0.2404 0.2523; 0.7279 0.2555 0.2472; 0.2311 0.6932 0.2415; 0.9480 0.6775 0.2405", "Hf": "0.2303 0.4577 0.7290; 0.9322 0.5815 0.7232; 0.6113 0.5068 0.7197; 0.3981 0.9654 0.7147; 0.3779 0.5624 0.6226; 0.8798 0.5538 0.6177; 0.1250 0.5584 0.5429; 0.3595 0.0356 0.5400; 0.6069 0.5675 0.5390; 0.8621 0.0111 0.5355; 0.3705 0.5249 0.4583; 0.1101 0.0701 0.4572; 0.8611 0.5075 0.4567; 0.6173 0.0738 0.4550; 0.1428 0.5487 0.3733; 0.6098 0.5842 0.3646; 0.8689 0.9790 0.3630; 0.3541 0.0321 0.3622; 0.6011 0.0982 0.2888; 0.8509 0.4604 0.2837; 0.3523 0.5170 0.2827; 0.0810 0.8600 0.2752", "Gd": "0.1213 0.0427 0.6377; 0.6449 0.0621 0.6320"}}, "notes_on_the_results": {"doubts": ["PET-MAD hasn't shown that the film with the dopants in the second layer returns to its phase with the host's own atoms put back, so its values may include a lasting rearrangement of the host.", "The film with the dopants in the middle is only metastable. Another, in which the bonds far from them change by 0.28 Å, lies 0.52 eV a cell lower in r²SCAN+rVV10. No barrier towards the lower film was calculated, so this one may only rest on a shoulder on the way there.", "With the dopants in the middle, a lower form only narrowly fails our mark for keeping the phase, so the values that count from there shouldn't be compared with like films'.", "PET-MAD hasn't shown that the film with the dopants in the middle returns to its phase with the host's own atoms put back, so its values may include a lasting rearrangement of the host.", "With the dopants in the middle, the bonds of a face's layer change by 0.33 Å, though the film passes our mark, so the values that count from it include that rearrangement.", "The undoped film may have such a lower form too, whether or not its own record has found one, so this doesn't show that the dopants cause it."]}, "run_times": ["a crystal's r²SCAN+rVV10 relaxation in VASP, with steps from PET-MAD, 6 runs (12 atoms): 264 to 519 s each on 8 vCPUs (AMD EPYC).", "a search of the faces with the learned potential PET-MAD, 4 runs (36 to 72 atoms): 121 to 389 s each on 16 vCPUs (AMD EPYC, Intel Xeon).", "a film's r²SCAN+rVV10 relaxation in VASP, with steps from PET-MAD, 22 runs (36 to 72 atoms): 500 to 1,769 s each on 16 vCPUs (AMD EPYC, Intel Xeon).", "a crystal's r²SCAN+rVV10 relaxation in VASP, with steps from PET-MAD, 3 runs (12 to 24 atoms): 415 to 482 s each on 16 vCPUs (AMD EPYC).", "a search of the dopants' sites with the learned potential PET-MAD, 12 runs (71 atoms): 373 to 1,831 s each on 32 vCPUs (AMD EPYC, Intel Xeon).", "a search of the dopants' sites with the learned potential PET-MAD, 9 runs (71 atoms): 25 to 142 s each on 8 vCPUs (AMD EPYC, Intel Xeon).", "a film's single points in VASP, in r²SCAN+rVV10, r²SCAN, PBEsol and the LDA, with Bader's charges by critic2, 4 runs (71 to 72 atoms): 1,207 to 1,788 s each on 16 vCPUs (AMD EPYC).", "a film's one-shot HSE06 single point in VASP, after one in r²SCAN+rVV10, 4 runs (71 to 72 atoms): 780 to 928 s each on 16 vCPUs (AMD EPYC, Intel Xeon).", "a crystal's single points in VASP, in r²SCAN+rVV10, r²SCAN, PBEsol and the LDA, with Bader's charges by critic2 (24 atoms): 393 s on 8 vCPUs (AMD EPYC).", "a crystal's one-shot HSE06 single point in VASP, after one in r²SCAN+rVV10, 2 runs (12 to 24 atoms): 135 to 187 s each on 8 vCPUs (AMD EPYC).", "a crystal's r²SCAN+rVV10 relaxation in VASP, with steps from PET-MAD (40 atoms): 1,020 s on 32 vCPUs (Intel Xeon).", "a crystal's single points in VASP, in r²SCAN+rVV10, r²SCAN, PBEsol and the LDA, with Bader's charges by critic2 (40 atoms): 700 s on 32 vCPUs (AMD EPYC).", "a crystal's one-shot HSE06 single point in VASP, after one in r²SCAN+rVV10 (40 atoms): 790 s on 16 vCPUs (AMD EPYC).", "a crystal's single points in VASP, in r²SCAN+rVV10, r²SCAN, PBEsol and the LDA, with Bader's charges by critic2 (12 atoms): 176 s on 16 vCPUs (AMD EPYC)."]}